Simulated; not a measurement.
{"formula": "In12Bi3Sb", "space_group": "P4/mmm", "property": "band gap", "method": {"name": "HSE06, without phonons or spin–orbit coupling, but for the values that name the coupling", "program": "dft", "known_error": "In our tests HSE06 closed several narrow gaps, of up to 0.3 eV, and an optical one of 0.75 eV. A zero can also be false where the real crystal has a lower symmetry."}, "caution": "The crystal's structure or ground state is in some doubt; see the notes after the results.", "values": {"band_gap_eV": 0.0, "band_gap_with_spin_orbit_eV": 0.0}, "structure": {"cell": {"a": 4.644, "c": 20.351}, "sites": [["In", "1a", 0, 0, 0], ["In", "1b", 0, 0, 0.5], ["In", "2g", 0, 0, 0.252], ["In", "4i", 0, 0.5, 0.126], ["In", "4i", 0, 0.5, 0.3788], ["Bi", "1c", 0.5, 0.5, 0], ["Bi", "2h", 0.5, 0.5, 0.252], ["Sb", "1d", 0.5, 0.5, 0.5]], "relaxed_in": "r²SCAN+rVV10", "starting_structure": "a calculated one from the Alexandria database"}, "ground_state": {"method": "r²SCAN+rVV10", "program": "dft", "energy_above_hull_meV_per_atom": 82, "band_gap_eV": 0.0, "band_gap_with_spin_orbit_eV": 0.0, "magnetic_order": "none"}, "notes_on_the_results": {"notes": ["When HSE06 is made self-consistent with spin–orbit coupling, there is still no gap.", "The remaining notes are on the crystal's structure and ground state.", "Started from a learned potential's guess instead, DFT relaxes the crystal into another form, with space group P4/mmm and 27.30 Å³ per atom, which is 6 meV per atom lower, and which the energy above the hull doesn't count."]}, "run_times": {"this_property": ["HSE06 single point with band energies (16 atoms, 36 k-points, bands at 11 k-points): 35 s on 16 vCPUs (AMD EPYC).", "r²SCAN+SOC single point with band energies (16 atoms, 64 k-points, with a search for the band edges over many further k-points): 43 s on 16 vCPUs (AMD EPYC).", "HSE06+SOC single point with band energies (16 atoms, 36 k-points, bands at 3 k-points): 4.4 min on 16 vCPUs (Intel Xeon).", "r²SCAN single point (16 atoms, 32 k-points): 18 s on 4 vCPUs (Intel Xeon).", "r²SCAN single point (16 atoms, 256 k-points): 12 s on 16 vCPUs (Intel Xeon).", "r²SCAN single point with band energies (16 atoms, 98 k-points, bands at 75 k-points): 14 s on 16 vCPUs (AMD EPYC).", "Together these used 99 vCPU-minutes."]}}